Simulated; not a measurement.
{"formula": "MgPt5Au2", "space_group": "I4/mmm", "property": "band gap", "method": {"name": "HSE06, without phonons or spin–orbit coupling", "program": "dft", "known_error": "In our tests HSE06 closed several narrow gaps, of up to 0.3 eV, and an optical one of 0.75 eV. A zero can also be false where the real crystal has a lower symmetry."}, "structure": {"cell": {"a": 3.977, "c": 15.951}, "sites": [["Mg", "2a", 0, 0, 0], ["Pt", "2b", 0, 0, 0.5], ["Pt", "8g", 0, 0.5, 0.1189], ["Au", "4e", 0, 0, 0.2528]], "relaxed_in": "r²SCAN", "starting_structure": "a calculated one from the Alexandria database"}, "values": {"band_gap_eV": 0.0, "band_gap_with_spin_orbit_eV": null}, "ground_state": {"method": "r²SCAN", "program": "dft", "energy_above_hull_meV_per_atom": 43, "band_gap_eV": 0.0, "band_gap_with_spin_orbit_eV": 0.0, "magnetic_order": "none"}, "notes_on_the_results": {"notes": ["HSE06 with spin–orbit coupling wasn't run, since so plain a metal would have no gap with it either."]}, "run_times": {"this_property": ["HSE06 single point with band energies (8 atoms, 147 k-points, bands at 8 k-points): 30 s on 16 vCPUs (AMD EPYC)."]}}